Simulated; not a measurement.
{"formula": "MgSe", "space_group": "Fm-3m", "property": "point defect", "of": {"defect": "Br on Se's site"}, "method": {"name": "r²SCAN supercell at one k-point, searched from several starting structures in PBEsol, corrected for its size, and set against HSE06's band edges", "program": "VASP 6.6.1, with our DFT code for the band edges and the permittivity, and pydefect 0.10.1 for the correction", "known_error": "Twenty donors' levels were 0.15 eV from measured ones on average, but the seven deeper than 0.1 eV were 0.4 off and the worst 1.4; formation energies were 0.5 eV off for Schottky and Frenkel pairs, nearly all in halides, and a like calculation of neutral oxygen vacancies was 0.8 eV off."}, "notes": ["Charges from +1 to −1 were calculated, in a supercell of 54 atoms whose images lie 11.6 Å apart. There, at one mean-value k-point, away from Γ, VASP relaxed seven defect structures with PBEsol, and then, with r²SCAN, the best at each charge that the defect held. A relaxation stops, often at its first step in the second functional, once it is predicted to gain under 4 meV more in the first or 8 meV in the second, and that gain is counted. One that runs out of steps may have up to 50 meV left. The size correction (after Kumagai and Oba) uses a static permittivity of 17.2.", "Aligned by the mean electrostatic potential, HSE06's valence-band top lies 0.32 eV below r²SCAN's, and its conduction-band bottom 0.11 eV below r²SCAN's, whose gap is 2.44 eV with the supercell's settings. Unless it is said below, a deep level stays put while those edges move, so its depth changes by that edge's shift.", "The remaining notes are on the crystal's structure and ground state.", "A real form can lie above another if it is made at high pressure or temperature. DFT can also misrank two forms, as r²SCAN puts rutile above anatase, and hcp Co above bcc.", "The gap in r²SCAN is typically 20 to 30% too narrow, by our tests."], "caution": "Some of these results are doubtful; see the notes after them.", "values": {"host_band_gap_eV": 2.66, "stable_charges": [1, 0], "further_charges_may_be_stable": true, "transition_levels": [{"charges": "+1/0", "above_valence_band_eV": 2.64, "below_conduction_band_eV": 0.01, "kind": "shallow donor"}], "formation_energy_with_fermi_level_at_valence_band_top_eV": {"+1": -1.85, "0": 0.79}, "formation_energy_with_fermi_level_in_mid_gap_eV": -0.52, "growth_for_these_energies": {"favours_the_defect": "most", "chemical_potentials_from_elements_at_0_K_eV": {"Br": -2.57, "Se": -2.92}, "in_equilibrium_with": ["elemental Mg", "solid MgBr₂ from the Materials Project"]}}, "structure": {"cell": {"a": 5.473}, "sites": [["Mg", "4a", 0, 0, 0], ["Se", "4b", 0.5, 0.5, 0.5]], "relaxed_in": "r²SCAN", "starting_structure": "a measured one from the Crystallography Open Database"}, "ground_state": {"method": "r²SCAN", "program": "our DFT code", "energy_above_hull_meV_per_atom": 11, "magnetic_order": "none"}, "notes_on_the_results": {"notes": ["The level (+1/0) is shallow: no deeper state of its electron was found by a search that began in PBEsol, and a hydrogen-like model with a calculated band mass of 0.3 free-electron masses binds it by roughly 0.014 eV.", "At a charge of +1, it has 6 Mg at 2.89 Å, where Se had 6 Mg at 2.74 Å.", "At a charge of −1 the extra electrons spread widely from each of the search's usual starting structures that settled in PBEsol, whose conduction band lies too low. So three distorted starting structures were relaxed again at a k-point where that band lies 0.22 eV higher. None gave a settled structure with those electrons localised in the gap. A DX centre isn't ruled out.", "Br₂ is taken as no richer than at 1000 K and 1 bar, and all else is at 0 K. With the Fermi level less than 1.85 eV above the valence-band top its energy is below zero, so it would form until it had pushed the Fermi level back.", "Only the nearest neighbours are listed, so longer bonds may be left out. HSE06 often makes so wide a gap too narrow, by a few tenths of an eV or, in the widest, by over 2 eV, so levels may lie further from one edge or both than is given, and one just inside the true gap may be missed. The edges' error also passes into the formation energies of charged states, and of those with a shallow or localised carrier.", "The remaining notes are on the crystal's structure and ground state.", "The crystal lies 11 meV per atom above another structure of this formula, one from the Materials Project in space group P6_3mc."]}, "run_times": {"this_property": ["Our DFT code, r²SCAN single point (2 atoms, 6×6×6 k-mesh): 4 s on 4 vCPUs (AMD EPYC).", "Our DFT code, HSE06 single point with band energies (2 atoms, 6×6×6 k-mesh, bands at 1 k-point): 6 s on 16 vCPUs (AMD EPYC).", "Our DFT code, r²SCAN single point with band energies (2 atoms, 432 k-points, bands at 4 k-points): 6 s on 4 vCPUs (AMD EPYC).", "Our DFT code, r²SCAN DFPT Γ-point phonons, permittivity and Born charges with their ground state (2 atoms, 6×6×6 k-mesh, further k-points of its own for the field's response): 9 s on 4 vCPUs (Intel Xeon).", "pydefect, finite-size charge corrections, 6 runs: 3 to 4 s each on 4 vCPUs (AMD EPYC), summing to 19 s.", "Its runs, timed or not, include those on the perfect crystal, and any on an element, but not those behind its hull of competing phases."]}}